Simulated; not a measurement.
{"formula": "BaHfS3", "space_group": "Pnma", "property": "vacancy", "of": {"defect": "Hf vacancy", "charge": 0}, "method": {"name": "r²SCAN supercell, relaxed in a fixed cell", "program": "dft", "known_error": "In 25 pure metals the vacancy's energy was 0.3 eV from the measured one on average and up to 1.1 eV off, and five vacancies other than O's in compounds with a gap were 0.2 to 1.1 eV too low; no alloy or metallic compound was checked, and of magnetic compounds only two oxides, whose O vacancies were 0.3 and 0.9 eV too high."}, "notes": ["It is in a supercell of 60 atoms that repeats every 10.0 Å.", "In the compound the chemical potential of Hf is at most its element's, and wherever it is lower, the vacancy costs less by as much.", "Only the neutral defect was calculated, though in a crystal with a gap a charged one may cost less.", "The values leave out spin–orbit coupling.", "The remaining notes are on the crystal's structure and ground state.", "The gap in r²SCAN is typically 20 to 30% too narrow, by our tests.", "With spin–orbit coupling a gap in r²SCAN is usually too narrow, so it needn't be nearer the real one than the gap without."], "caution": "Some of these results are doubtful; see the notes after them.", "structure": {"cell": {"a": 7.059, "b": 9.96, "c": 7.012}, "sites": [["Ba", "4c", 0.0412, 0.25, 0.4917], ["Hf", "4a", 0, 0, 0], ["S", "4c", 0.4961, 0.25, 0.5591], ["S", "8d", 0.2144, 0.5308, 0.7147]], "relaxed_in": "r²SCAN", "starting_structure": "a calculated one from the Materials Project"}, "values": {"formation_energy_with_its_atom_put_in_its_element_eV": 7.45, "element_as": "hcp Hf (space group P6_3/mmc)", "change_of_net_moment_muB": 0.0}, "ground_state": {"method": "r²SCAN", "program": "dft", "energy_above_hull_meV_per_atom": 0, "magnetic_order": "none"}, "notes_on_the_results": {"notes": ["With no atom moved, it would take 10.57 eV in a run without spin, and perhaps far less with spin.", "Relaxing moves the nearest atoms: 6 S by between 1.18 Å inwards and 0.09 Å outwards. That counts only the distance from the site, and the whole move is up to 1.96 Å. The distances that shorten by 0.4 Å or more, to under 3.6 Å, are 2 S–S from 3.58 to 2.08 Å and 1 S–S from 5.05 to 3.53 Å.", "The crystal's gap in r²SCAN is 1.57 eV, and the vacancy leaves no level deep in it, and no free electrons or holes. Its filled levels lie up to about 0.2 eV above the valence band.", "A learned potential (PET-OMat) gave DFT its first guess. It also pushed the atoms around this vacancy to look for other minima, and the lowest that it reached in that way led DFT to the form that counts. Such a search can miss a still lower one. Nine further starting structures for DFT had a new bond or two between the vacancy's anions, or one anion moved into the empty site. Those gave no clearly lower form. Also relaxed: the same site from a starting structure with bonded anions, 0.11 eV higher (its largest move is S's 1.89 Å and its shortest new contact is S–S at 2.07 Å); the same site from a starting structure with bonded anions, 0.19 eV higher (its largest move is S's 1.92 Å, its shortest new contact is S–S at 2.07 Å and its highest filled level lies about 0.3 eV above the valence band); the same site from a starting structure with bonded anions, 0.41 eV higher (its largest move is S's 1.67 Å, its shortest new contact is S–S at 2.07 Å and its highest filled level lies about 0.5 eV above the valence band); the same site from a starting structure with an anion in the empty site, 0.48 eV higher; the same site from a starting structure with bonded anions, 1.30 eV higher; the same site from a starting structure with bonded anions, 2.15 eV higher; the same site from the undistorted crystal, 2.54 eV higher.", "The remaining notes are on the crystal's structure and ground state.", "Learned potentials relaxed some other structures of this formula and put them higher, and DFT didn't calculate them, so one may still be lower."]}, "run_times": {"this_property": ["The learned potential PET-OMat, relaxations of a supercell with a vacancy (59 atoms, 1 defect position): 51 s on 16 vCPUs (AMD EPYC).", "r²SCAN relaxation in a fixed cell, 13 runs (4 k-points): from 23 s (59 atoms, 6 steps) to 71 s (59 atoms, 15 steps) on 16 vCPUs (AMD EPYC), summing to 9.2 min.", "r²SCAN single point, 27 runs (59 atoms): from 13 s (4 k-points) to 46 s (4 k-points, spin-polarised) on 16 vCPUs (AMD EPYC), summing to 12 min.", "r²SCAN single point, 2 runs (20 atoms): 9 s (12 k-points) and 14 s (36 k-points) on 4 vCPUs (AMD EPYC).", "Together these used 6.0 vCPU-hours.", "Its runs, timed or not, include those on the perfect crystal, but not any shared ones behind its element's energy."]}}